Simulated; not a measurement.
{"formula": "BaAg3F6", "space_group": "Cmmm", "property": "Bader charges", "method": {"name": "r²SCAN, with Bader's analysis of the density", "program": "our DFT code", "known_error": "In our tests on over 100 crystals, our DFT code's and VASP's mean charges of an element differed by 0.01 e in the median, and by about 0.3 e at most, in perchlorates, where our DFT code's match a calculation with all the electrons."}, "notes": ["Sites are numbered by element in the order of the structure's list, and are given only where an element's atoms differ by 0.05 e or more.", "A Bader charge is not an oxidation state: in a salt it's usually smaller, and in an alloy it also counts how the atoms share the space.", "Our own script averages the atoms' charges, and gives any maximum of the density on a bond between two like atoms of a non-metal or metalloid to those atoms.", "The remaining notes are on the crystal's structure and ground state.", "r²SCAN can choose the wrong magnetic order, or give one to a crystal that really has none."], "caution": "The crystal's structure or ground state is in some doubt; see the notes after the results.", "values": {"mean_charges_e": {"Ag": 0.92, "Ba": 1.73, "F": -0.75}, "charges_of_unlike_sites_e": {"Ag1": 1.09, "Ag2": 0.83, "F1": -0.79, "F2": -0.72}, "mean_basin_volumes_Å3": {"Ag": 21.6, "Ba": 23.9, "F": 15.2}}, "structure": {"cell": {"a": 7.766, "b": 11.432, "c": 4.081}, "sites": [["Ag", "2a", 0, 0, 0], ["Ag", "4f", 0.25, 0.25, 0.5], ["Ba", "2b", 0.5, 0, 0], ["F", "4j", 0, 0.3591, 0.5], ["F", "8p", 0.1991, 0.1242, 0]], "relaxed_in": "r²SCAN", "starting_structure": "a calculated one from the Alexandria database"}, "ground_state": {"method": "r²SCAN", "program": "our DFT code", "energy_above_hull_meV_per_atom": 57, "magnetic_order": "antiferromagnetic"}, "notes_on_the_results": {"notes": ["The remaining notes are on the crystal's structure and ground state.", "Without a U, the gap in r²SCAN of a compound with moments on an open d shell can be several times too narrow."]}, "run_times": {"this_property": ["Our DFT code, r²SCAN single point with Bader charges (20 atoms, 294 k-points, spin-polarised): 36 s on 16 vCPUs (AMD EPYC)."]}}